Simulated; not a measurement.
{"formula": "ZrTi2Ir2In3", "space_group": "Amm2", "property": "orbital make-up of the electronic states", "method": {"name": "r²SCAN, with Löwdin's projections of the states", "program": "our DFT code", "known_error": "In our tests on 61 crystals, our DFT code and VASP agreed within 0.05 eV on a centre and 1 point on a share nine times in ten, but another choice of orbitals often changes a share by 10 to 60% of itself, and typically moves a centre by 0.1 eV, or by 0.3 for an early metal's d and 0.7 for a metal's p."}, "notes": ["Our DFT code projects the states on free atoms' orbitals, made orthogonal by Löwdin's method, and our own script averages over energy, so counts and shares are approximate.", "A shell's centre is the mean energy of the middle 80% of its filled states, over all its element's atoms, and its marks are the means around their 10% and 90% points. Its count includes its share of the bonds, so a formally empty shell has one too.", "Energies are from the Fermi level, and states are counted down to −12 eV, or −17 for Zr 4d, Ti 3d, In 5s and In 5p. A shell may have gaps between its marks, so its centre is a mean and needn't be a level. Weight in a distant band can pull a mark far out, and the centre too.", "Densities of states are of both spins, and are converged to about 5%, except beside narrow peaks and in dips. Those at the Fermi level are averaged over about 0.1 eV, so beside a steep edge they take in its tail.", "The rest of the states lies in shells that aren't named, such as most elements' outer s, or in no orbital, as between the atoms. Most metals' empty p shells aren't projected on, so their neighbours' counts and shares take in part of that weight.", "These states are calculated without spin–orbit coupling, which would split In 5p and Ir 5d."], "structure": {"cell": {"a": 3.103, "b": 12.882, "c": 7.406}, "sites": [["Zr", "2a", 0, 0, 0], ["Ti", "4d", 0, 0.2097, 0.3698], ["Ir", "4e", 0.5, 0.1717, 0.0834], ["In", "2b", 0.5, 0, 0.3521], ["In", "4e", 0.5, 0.1191, 0.6954]], "relaxed_in": "r²SCAN", "starting_structure": "a calculated one from the Open Quantum Materials Database"}, "values": {"filled_shells": {"Zr 4d": {"electrons_per_atom": 3.1, "centre_eV": -2.87, "lower_mark_eV": -5.7, "upper_mark_eV": -0.7}, "Ti 3d": {"electrons_per_atom": 2.8, "centre_eV": -2.31, "lower_mark_eV": -4.9, "upper_mark_eV": -0.5}, "Ir 5d": {"electrons_per_atom": 7.9, "centre_eV": -3.42, "lower_mark_eV": -4.8, "upper_mark_eV": -1.9}, "In 5s": {"electrons_per_atom": 1.1, "centre_eV": -6.38, "lower_mark_eV": -9.0, "upper_mark_eV": -2.3}, "In 5p": {"electrons_per_atom": 2.3, "centre_eV": -3.4, "lower_mark_eV": -7.3, "upper_mark_eV": -0.7}}, "states_at_the_fermi_level_per_eV_per_atom": 0.26, "mean_states_per_eV_per_atom_in_ranges_from_the_fermi_level": {"−1.5 to 0 eV": 0.53, "−0.3 to 0 eV": 0.23, "0 to 0.3 eV": 0.46, "0 to 1.5 eV": 1.02}, "shares_at_the_fermi_level_percent": {"Ti 3d": 44, "Zr 4d": 21, "In 5p": 18, "Ir 5d": 12, "In 5s": 2, "the rest": 4}, "states_at_the_fermi_level_per_eV_per_atom_of_its_element": {"Zr 4d": 0.44, "Ti 3d": 0.46, "Ir 5d": 0.12, "In 5s": 0.015, "In 5p": 0.12}}, "ground_state": {"method": "r²SCAN", "program": "our DFT code", "energy_above_hull_meV_per_atom": 24, "magnetic_order": "none"}, "notes_on_the_results": {"notes": ["Within 1.5 eV of the Fermi level the density of states, per eV and atom and averaged over about 0.1 eV, is highest (1.74) at +1.20 eV. Within 1.5 eV of the Fermi level it is lowest (0.21) at −0.10 eV."]}, "run_times": {"this_property": ["Our DFT code, r²SCAN single point with density of states (8 atoms, 396 k-points, 2,100-point k-mesh for the density of states): 39 s on 16 vCPUs (AMD EPYC)."]}}